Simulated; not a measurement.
{"formula": "BaAgZrF7", "space_group": "Pnma", "property": "band gap", "method": {"name": "HSE06, without phonons or spin–orbit coupling, but for the values that name the coupling", "program": "dft"}, "notes": ["The change that spin–orbit coupling makes to the gap is from HSE06 made self-consistent with it."], "structure": {"cell": {"a": 9.195, "b": 5.592, "c": 11.431}, "sites": [["Ag", "4c", 0.1321, 0.25, 0.0525], ["Ba", "4c", 0.0361, 0.25, 0.6731], ["Zr", "4c", 0.2406, 0.25, 0.357], ["F", "4c", 0.0146, 0.25, 0.3275], ["F", "8d", 0.086, 0.5199, 0.8809], ["F", "8d", 0.1622, 0.014, 0.4804], ["F", "8d", 0.2142, 0.5016, 0.2266]], "relaxed_in": "r²SCAN", "starting_structure": "a guess, made by putting other elements into another crystal's structure, and relaxing or resizing it with learned potentials"}, "values": {"band_gap_eV": 5.6, "gap_type": "direct", "valence_top_at": "Γ", "conduction_bottom_at": "Γ", "least_direct_gap_eV": 5.6, "band_gap_with_spin_orbit_eV": 5.47, "least_direct_gap_with_spin_orbit_eV": 5.47}, "ground_state": {"method": "r²SCAN", "program": "dft", "energy_above_hull_meV_per_atom": 2, "band_gap_eV": 4.04, "magnetic_order": "none"}, "notes_on_the_results": {"on_the_method": {"known_error": "In our tests on ten ionic halides to which it gave 4 to 6 eV, HSE06 was 1.1 to 2.6 eV narrower than the measured band gap."}}, "run_times": {"this_property": ["HSE06 single point with band energies (40 atoms, 8 k-points, bands at 5 k-points): 42 s on 16 vCPUs (AMD EPYC).", "r²SCAN+SOC single point with band energies (40 atoms, 12 k-points, with a search for the band edges over many further k-points): 41 s on 16 vCPUs (AMD EPYC).", "HSE06+SOC single point with band energies (40 atoms, 8 k-points, bands at 1 k-point): 90 s on 32 vCPUs (AMD EPYC).", "Together these used 70 vCPU-minutes."]}}